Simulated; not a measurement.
{"material": "amorphous SiO₂/largely crystalline HfO₂ with an oxide layer of 75% U and 25% Al", "family": "dipole layers between amorphous silica and largely crystalline hafnia", "design": {"dopant": "U", "codopant": "Al", "share": 25}, "added_cations_1e14_per_cm2": {"Al": 1.81, "U": 5.44}, "method": "Learned potentials made this structure. NEP89 quenched the two films, and PET-MAD relaxed them, and then, with every mass set to 25 u, melted the middle of the stack at 5000 K, held it at 3200 K for 4.5 ps, cooled it to 1400 K in 9 ps and then to 100 K, and relaxed it. r²SCAN at 500 eV (PAW, Γ point, dipole correction) then relaxed it for up to 12 steps, towards 0.12 eV/Å. Atoms tagged 0 stayed where the potentials put them, and those tagged 2 moved as one body. The undoped stacks' and crystalline oxides' values were calculated beforehand in the DFT code, with the same PAW files. A threshold shift is the vacuum step of a blank, which is the same stack with a layer of HfO₂, less this stack's.", "check_against_measurements": "This method missed its check: for six elements, differences between mean shifts were 0.32 V off, where 0.25 was allowed and predicting no change gives 0.44. That supports a large change's direction, and not its size. The other quantities are unchecked. Measured with Al alone, in other stacks: +40 mV for each 10¹⁴/cm² (Suarez-Segovia et al., IEEE Electron Device Letters), and +0.12 V for 0.56 nm of its oxide (Zheng et al., IEEE Transactions on Electron Devices, 2022). No measured shift was compared for U.", "limits": "There is no silicon channel, gate metal or fixed charge, and the layer was put at the interface by hand. The potentials have no explicit long-range electrostatics. PET-MAD's energies favour large dipoles more than r²SCAN's do, so it probably exaggerates differences between layers. The slab's free faces can set its gap. The melt's height is fixed by an assumed volume for each oxide, which the added thickness mostly repeats.", "note": "This is one small glass. Its step scatters from glass to glass by 0.6 to 1.2 V, depending on the layer, so only the mean of many is a prediction. A state's shares are as the DFT code divides it among the atoms, and another division would give other shares.", "zero_of_the_shifts": "The blank only adds HfO₂ to HfO₂, which should shift nothing, yet its vacuum step lies 0.26 ± 0.05 V from that of the stack with no layer, for an unknown cause. So the zero of these shifts is unsure by about that much, and those from the blank were mostly more negative than the measured ones. This layer's mean shift is negative from the blank and positive from the stack with no layer, so the calculation doesn't show which way it moves a threshold.", "threshold_shift_of_all_cells_V": {"mean": -0.113, "standard_error": 0.063, "cells": 118, "mean_from_the_stack_with_no_layer": 0.161}, "r2SCAN": {"vacuum_step_hafnia_less_silica_eV": -2.792, "slab_gap_eV": 1.354, "highest_filled_state_shares": {"O": 0.93, "Si": 0.03, "Hf": 0.0, "U": 0.03, "Al": 0.01}, "lowest_empty_state_shares": {"O": 0.1, "Si": 0.0, "Hf": 0.0, "U": 0.89, "Al": 0.0}, "threshold_shift_V": 0.789, "largest_force_left_eV_per_angstrom": 0.094, "dopants": {"Al": {"effective_coordination_number": 3.95, "oxygen_bond_angstrom": 1.775, "share_of_its_oxygens_on_Si": 0.75, "share_of_its_oxygens_on_Hf": 0.38}, "U": {"effective_coordination_number": 3.37, "oxygen_bond_angstrom": 1.933, "share_of_its_oxygens_on_Si": 0.27, "share_of_its_oxygens_on_Hf": 0.5}}, "Si_O_Si_bridges": 38, "oxygens_on_one_Si": 20, "O_O_bonds": 0}, "structure_from_the_learned_potentials": {"cell_angstrom": [10.5, 10.5, 31.0], "elements": "O O Si O Si Si Si O O O O Si O O O O O O O Si O Si O Si O Si Si O O Si O Si O O O O O Si O O Si O Si Si O O Si O O O O Si Si O O O Si O Si O O O O O O O O Si O Si Si O Hf O O Hf O Hf O O Hf O Hf O O O O O Hf Hf O O Hf O O O O Hf O O Hf O O O O O O O Hf Hf O O O O Hf O Hf O Hf Hf O O Hf Hf Hf O O Hf O O Hf O Hf O O O O Hf O Hf O O O O O O U Al O O U O O Al O O O U O O O U O U O U O O O O O O O", "tags": "01110001101101101001010101101101101111000100010111111011000110001001110122111111122221211221121121211211112212212122222112221121222221112211212111111111111111111111111111111", "positions_angstrom": [[1.367, 3.552, 9.349], [0.695, 5.532, 10.775], [6.878, 4.899, 9.835], [2.937, 1.632, 15.288], [2.68, 0.043, 7.554], [1.785, 3.06, 7.852], [7.221, 2.867, 6.238], [5.388, 4.531, 18.924], [8.769, 8.525, 10.893], [1.906, 1.447, 7.786], [6.28, 8.714, 11.57], [4.88, 8.17, 12.123], [5.672, 4.278, 8.941], [8.519, 0.824, 14.101], [3.279, 4.481, 13.997], [3.459, 10.0, 8.9], [6.529, 9.657, 17.055], [0.466, 3.497, 6.927], [2.461, 7.602, 8.879], [1.705, 4.208, 13.652], [6.526, 1.433, 5.836], [0.508, 6.793, 17.446], [8.234, 2.994, 7.59], [7.504, 9.518, 10.875], [9.153, 5.465, 6.86], [4.326, 4.22, 15.173], [5.748, 2.895, 12.951], [6.089, 9.77, 7.07], [5.199, 1.465, 12.566], [3.854, 8.401, 18.93], [8.081, 5.749, 9.178], [10.306, 8.984, 11.15], [1.766, 3.548, 12.127], [5.876, 3.805, 6.45], [2.893, 6.905, 15.296], [0.344, 7.72, 12.01], [5.929, 5.968, 10.645], [1.809, 4.376, 10.704], [10.291, 7.312, 8.173], [7.688, 7.738, 7.648], [4.943, 3.433, 7.761], [7.802, 0.402, 11.627], [8.811, 6.591, 7.981], [9.366, 3.856, 6.707], [3.839, 0.305, 6.406], [3.738, 8.444, 11.025], [5.399, 0.698, 6.803], [3.286, 5.127, 10.639], [8.375, 3.803, 15.892], [5.065, 4.033, 12.116], [5.816, 0.567, 15.132], [9.176, 4.153, 17.252], [0.084, 6.119, 12.176], [5.242, 8.067, 8.86], [7.524, 3.766, 10.728], [1.014, 5.658, 13.435], [3.756, 8.474, 9.432], [8.5, 3.417, 5.318], [6.584, 8.789, 8.238], [2.622, 0.226, 13.092], [10.419, 10.132, 19.877], [1.533, 9.385, 7.257], [3.312, 3.668, 7.551], [7.314, 9.8, 9.287], [4.596, 8.888, 13.528], [0.505, 9.265, 9.65], [5.182, 1.82, 7.993], [9.094, 0.88, 12.538], [7.323, 3.133, 13.292], [4.65, 5.422, 11.466], [1.046, 8.33, 8.436], [10.268, 10.308, 12.098], [8.502, 9.66, 24.148], [5.004, 0.596, 25.675], [5.278, 1.896, 20.141], [4.024, 2.018, 21.818], [1.309, 7.184, 21.65], [3.482, 5.101, 18.143], [8.621, 0.109, 22.002], [7.683, 2.696, 21.103], [1.273, 3.559, 20.18], [10.249, 5.528, 23.866], [1.497, 4.409, 24.152], [3.252, 0.272, 23.863], [3.25, 5.52, 23.857], [7.166, 6.239, 19.994], [10.252, 0.277, 23.855], [2.385, 9.085, 18.515], [1.256, 8.646, 20.265], [6.752, 6.996, 25.248], [1.5, 0.594, 25.676], [9.168, 7.646, 21.001], [6.927, 6.944, 21.888], [1.497, 3.036, 25.626], [10.273, 2.92, 17.442], [1.352, 9.862, 21.957], [4.996, 3.038, 25.63], [7.438, 2.206, 15.26], [3.249, 2.994, 23.67], [6.86, 8.765, 20.856], [6.832, 0.26, 21.08], [8.499, 5.848, 25.682], [2.974, 5.094, 20.107], [10.313, 4.89, 20.069], [3.308, 7.912, 20.4], [4.93, 3.819, 21.939], [10.25, 8.251, 23.669], [6.75, 8.249, 23.665], [9.677, 0.915, 18.239], [10.251, 6.998, 25.254], [5.001, 5.846, 25.671], [2.202, 3.388, 18.464], [10.252, 3.001, 23.668], [5.198, 5.497, 15.611], [3.252, 6.993, 25.245], [3.251, 8.246, 23.661], [10.252, 1.744, 25.25], [6.752, 0.277, 23.858], [6.752, 1.742, 25.253], [1.759, 2.51, 16.613], [7.431, 0.68, 19.195], [8.502, 0.595, 25.676], [1.501, 9.66, 24.147], [3.251, 1.743, 25.254], [10.205, 5.921, 21.667], [8.333, 5.331, 22.144], [8.5, 8.29, 25.621], [3.124, 6.225, 21.694], [5.0, 8.288, 25.619], [8.503, 3.036, 25.623], [5.0, 4.405, 24.151], [6.752, 5.524, 23.86], [8.501, 4.412, 24.153], [9.836, 5.671, 17.151], [3.536, 3.82, 16.528], [6.354, 7.892, 15.167], [1.503, 8.288, 25.62], [5.002, 9.659, 24.147], [7.629, 7.378, 17.508], [10.485, 0.784, 21.545], [1.503, 5.847, 25.677], [10.291, 2.091, 20.004], [6.746, 2.998, 23.672], [1.474, 4.68, 22.091], [4.296, 7.168, 17.979], [5.036, 0.265, 22.098], [7.956, 9.388, 15.891], [1.803, 9.477, 16.823], [9.113, 8.694, 14.757], [9.159, 5.399, 12.377], [8.336, 7.804, 19.14], [9.076, 9.41, 17.902], [0.137, 7.42, 18.952], [8.566, 3.774, 12.102], [1.081, 3.451, 14.944], [6.236, 2.386, 17.128], [5.066, 6.531, 21.996], [5.444, 0.899, 18.052], [0.921, 0.552, 17.127], [0.721, 8.104, 16.54], [8.462, 1.006, 16.612], [6.687, 3.823, 20.071], [3.63, 1.236, 17.752], [4.54, 7.52, 15.397], [4.616, 6.617, 12.604], [4.058, 0.439, 14.148], [2.096, 1.995, 21.286], [1.857, 5.976, 17.623], [5.338, 3.063, 14.601], [8.141, 4.008, 18.532], [4.898, 9.623, 19.079], [3.352, 9.432, 15.914], [9.578, 2.366, 12.204]]}, "structure_after_r2SCAN": {"cell_angstrom": [10.5, 10.5, 31.0], "elements": "O O Si O Si Si Si O O O O Si O O O O O O O Si O Si O Si O Si Si O O Si O Si O O O O O Si O O Si O Si Si O O Si O O O O Si Si O O O Si O Si O O O O O O O O Si O Si Si O Hf O O Hf O Hf O O Hf O Hf O O O O O Hf Hf O O Hf O O O O Hf O O Hf O O O O O O O Hf Hf O O O O Hf O Hf O Hf Hf O O Hf Hf Hf O O Hf O O Hf O Hf O O O O Hf O Hf O O O O O O U Al O O U O O Al O O O U O O O U O U O U O O O O O O O", "tags": "01110001101101101001010101101101101111000100010111111011000110001001110122111111122221211221121121211211112212212122222112221121222221112211212111111111111111111111111111111", "positions_angstrom": [[1.367, 3.552, 9.349], [0.744, 5.541, 10.776], [6.884, 4.893, 9.827], [2.87, 1.489, 15.18], [2.68, 0.043, 7.554], [1.785, 3.06, 7.852], [7.221, 2.867, 6.238], [5.647, 4.714, 18.883], [8.807, 8.531, 10.911], [1.906, 1.447, 7.786], [6.325, 8.722, 11.563], [4.925, 8.187, 12.105], [5.672, 4.278, 8.941], [8.594, 0.85, 14.089], [3.328, 4.494, 13.993], [3.459, 10.0, 8.9], [6.854, 9.574, 17.284], [0.466, 3.497, 6.927], [2.461, 7.602, 8.879], [1.748, 4.216, 13.633], [6.526, 1.433, 5.836], [0.768, 6.796, 17.386], [8.234, 2.994, 7.59], [7.547, 9.524, 10.861], [9.153, 5.465, 6.86], [4.353, 4.189, 15.166], [5.919, 2.972, 12.954], [6.089, 9.77, 7.07], [5.483, 1.479, 12.662], [4.056, 8.486, 18.849], [8.081, 5.749, 9.178], [10.345, 8.99, 11.15], [1.799, 3.543, 12.122], [5.876, 3.805, 6.45], [2.908, 7.013, 15.002], [0.403, 7.739, 12.014], [5.952, 5.965, 10.653], [1.84, 4.372, 10.694], [10.291, 7.312, 8.173], [7.688, 7.738, 7.648], [4.943, 3.433, 7.761], [7.868, 0.4, 11.62], [8.811, 6.591, 7.981], [9.366, 3.856, 6.707], [3.839, 0.305, 6.406], [3.762, 8.435, 11.032], [5.399, 0.698, 6.803], [3.321, 5.119, 10.669], [8.524, 3.846, 15.915], [5.108, 4.044, 12.155], [6.01, 0.628, 15.426], [9.37, 4.19, 17.242], [0.136, 6.143, 12.167], [5.242, 8.067, 8.86], [7.522, 3.773, 10.758], [1.054, 5.658, 13.428], [3.756, 8.474, 9.432], [8.5, 3.417, 5.318], [6.584, 8.789, 8.238], [2.996, 0.332, 12.897], [10.678, 10.197, 19.875], [1.533, 9.385, 7.257], [3.312, 3.668, 7.551], [7.314, 9.8, 9.287], [4.688, 8.94, 13.515], [0.505, 9.265, 9.65], [5.182, 1.82, 7.993], [9.158, 0.893, 12.512], [7.463, 3.261, 13.347], [4.683, 5.429, 11.485], [1.046, 8.33, 8.436], [10.332, 10.315, 12.105], [8.888, 9.837, 24.107], [5.39, 0.773, 25.634], [5.458, 2.019, 20.009], [4.321, 2.097, 21.775], [1.687, 7.255, 21.663], [3.74, 5.078, 17.949], [8.979, 0.207, 22.007], [7.838, 2.735, 21.062], [1.579, 3.639, 20.157], [10.636, 5.705, 23.825], [1.884, 4.586, 24.111], [3.638, 0.449, 23.822], [3.636, 5.696, 23.816], [7.527, 6.401, 19.926], [10.638, 0.454, 23.814], [2.569, 9.154, 18.494], [1.513, 8.694, 20.272], [7.138, 7.172, 25.207], [1.886, 0.771, 25.635], [9.552, 7.736, 20.98], [7.306, 7.073, 21.86], [1.884, 3.213, 25.585], [10.412, 2.92, 17.44], [1.729, 9.96, 21.91], [5.383, 3.215, 25.589], [7.581, 2.247, 15.283], [3.636, 3.171, 23.629], [7.253, 8.892, 20.804], [7.22, 0.382, 21.076], [8.885, 6.025, 25.641], [3.251, 5.181, 19.946], [10.633, 4.955, 20.046], [3.593, 7.956, 20.323], [5.244, 3.912, 21.818], [10.637, 8.428, 23.628], [7.137, 8.426, 23.624], [9.823, 0.992, 18.293], [10.638, 7.175, 25.213], [5.387, 6.023, 25.63], [2.394, 3.411, 18.408], [10.638, 3.178, 23.627], [5.017, 5.463, 15.904], [3.638, 7.17, 25.204], [3.637, 8.422, 23.62], [10.639, 1.921, 25.209], [7.139, 0.454, 23.817], [7.138, 1.919, 25.212], [1.835, 2.486, 16.572], [7.778, 0.8, 19.2], [8.888, 0.772, 25.635], [1.887, 9.836, 24.106], [3.638, 1.92, 25.213], [10.559, 6.019, 21.618], [8.691, 5.434, 22.104], [8.887, 8.467, 25.58], [3.495, 6.263, 21.556], [5.386, 8.464, 25.578], [8.889, 3.213, 25.582], [5.387, 4.582, 24.11], [7.138, 5.701, 23.819], [8.888, 4.588, 24.112], [10.11, 5.649, 17.143], [3.612, 3.61, 16.463], [6.358, 7.947, 15.311], [1.89, 8.465, 25.579], [5.389, 9.836, 24.106], [8.072, 7.357, 17.397], [10.855, 0.872, 21.506], [1.889, 6.024, 25.636], [10.574, 2.181, 20.009], [7.132, 3.174, 23.632], [1.865, 4.771, 22.04], [4.473, 7.29, 17.856], [5.416, 0.408, 22.061], [8.078, 9.401, 15.891], [1.926, 9.523, 16.824], [9.166, 8.674, 14.718], [9.205, 5.436, 12.359], [8.653, 7.9, 19.063], [9.356, 9.449, 17.871], [0.443, 7.417, 18.913], [8.648, 3.812, 12.067], [1.152, 3.446, 14.928], [6.42, 2.55, 17.231], [5.453, 6.6, 21.904], [5.689, 0.927, 17.949], [1.054, 0.571, 17.136], [0.893, 8.13, 16.499], [8.582, 1.033, 16.631], [6.86, 3.87, 20.003], [3.877, 1.212, 17.645], [4.533, 7.562, 15.347], [4.681, 6.637, 12.629], [4.244, 0.5, 14.161], [2.385, 2.073, 21.301], [2.143, 5.991, 17.416], [5.448, 3.118, 14.604], [8.378, 4.076, 18.56], [5.075, 9.729, 19.042], [3.476, 9.449, 15.916], [9.626, 2.381, 12.162]]}, "run_times": ["melt and quench of 2 cells with the learned potential PET-MAD, 64 runs (173 atoms): 2,999 to 6,741 s each on 4 vCPUs (AMD EPYC, Intel Xeon).", "r²SCAN relaxation, 126 runs (173 atoms): 633 to 6,068 s each on 16 vCPUs (AMD EPYC, Intel Xeon).", "HSE06 single point, 4 runs (173 atoms): 687 to 966 s each on 16 vCPUs (AMD EPYC, Intel Xeon)."]}